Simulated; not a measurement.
{"formula": "La2TeF4", "space_group": "R-3m", "property": "electric field gradients and quadrupole couplings", "method": {"name": "r²SCAN", "program": "dft", "known_error": "In our tests on 74 crystals, 83 quadrupole couplings of various elements lay typically 10% from the measured ones, and within 25% four times in five, though small ones can be far off."}, "notes": ["The gradients are for atoms at rest. Vzz is the tensor's principal value of largest size. A coupling is the size of eQVzz/h, for the isotope's tabulated quadrupole moment Q (Stone, IAEA, INDC(NDS)-0833, 2021). A site's number counts its element's sites in the structure's order.", "Spin–orbit coupling is left out, which can move the gradients at and beside Te. In our tests it moved some heavy elements' by next to nothing, and Bi's in Bi₂Se₃ by over half.", "The remaining notes are on the crystal's structure and ground state.", "The gap of a halide in r²SCAN is typically 25 to 35% too narrow, by our tests.", "With spin–orbit coupling a gap in r²SCAN is usually too narrow, so it needn't be nearer the real one than the gap without."], "values": {"sites": {"La": {"Vzz_1e21_V_per_m2": 4.97, "asymmetry": 0.0, "Vzz_axis": "along c (towards a neighbouring F)", "isotope": "139La", "quadrupole_coupling_size_MHz": 24.8, "highest_NQR_line_MHz": 5.3}, "Te": {"Vzz_1e21_V_per_m2": 3.1, "asymmetry": 0.0}, "F1": {"Vzz_1e21_V_per_m2": 1.44, "asymmetry": 0.0}, "F2": {"Vzz_1e21_V_per_m2": -3.0, "asymmetry": 0.0}}}, "structure": {"cell": {"a": 4.229, "c": 24.536}, "sites": [["La", "6c", 0, 0, 0.2384], ["Te", "3a", 0, 0, 0], ["F", "6c", 0, 0, 0.1396], ["F", "6c", 0, 0, 0.4356]], "relaxed_in": "r²SCAN", "starting_structure": "a calculated one from the Alexandria database"}, "ground_state": {"method": "r²SCAN", "program": "dft", "energy_above_hull_meV_per_atom": 0, "magnetic_order": "none"}, "run_times": {"this_property": ["r²SCAN single point with electric field gradients (7 atoms, 392 k-points): 8 s on 4 vCPUs (AMD EPYC)."]}}